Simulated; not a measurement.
{"material": "amorphous SiO₂/largely crystalline HfO₂ with an oxide layer of 75% Ac and 25% Ga", "family": "dipole layers between amorphous silica and largely crystalline hafnia", "design": {"dopant": "Ac", "codopant": "Ga", "share": 25}, "added_cations_1e14_per_cm2": {"Ac": 5.44, "Ga": 1.81}, "method": "Learned potentials made this structure. NEP89 quenched the two films, and PET-MAD relaxed them, and then, with every mass set to 25 u, melted the middle of the stack at 5000 K, held it at 3200 K for 4.5 ps, cooled it to 1400 K in 9 ps and then to 100 K, and relaxed it. r²SCAN at 500 eV (PAW, Γ point, dipole correction) then relaxed it for up to 12 steps, towards 0.12 eV/Å. Atoms tagged 0 stayed where the potentials put them, and those tagged 2 moved as one body. The undoped stacks' and crystalline oxides' values were calculated beforehand in the DFT code, with the same PAW files. A threshold shift is the vacuum step of a blank, which is the same stack with a layer of HfO₂, less this stack's.", "check_against_measurements": "This method missed its check: for six elements, differences between mean shifts were 0.32 V off, where 0.25 was allowed and predicting no change gives 0.44. That supports a large change's direction, and not its size. The other quantities are unchecked. No measured shift was compared for Ac. No measured shift was compared for Ga.", "limits": "There is no silicon channel, gate metal or fixed charge, and the layer was put at the interface by hand. The potentials have no explicit long-range electrostatics. PET-MAD's energies favour large dipoles more than r²SCAN's do, so it probably exaggerates differences between layers. The slab's free faces can set its gap. The melt's height is fixed by an assumed volume for each oxide, which the added thickness mostly repeats.", "note": "This is one small glass. Its step scatters from glass to glass by 0.6 to 1.2 V, depending on the layer, so only the mean of many is a prediction. A state's shares are as the DFT code divides it among the atoms, and another division would give other shares.", "zero_of_the_shifts": "The blank only adds HfO₂ to HfO₂, which should shift nothing, yet its vacuum step lies 0.26 ± 0.05 V from that of the stack with no layer, for an unknown cause. So the zero of these shifts is unsure by about that much, and those from the blank were mostly more negative than the measured ones.", "threshold_shift_of_all_cells_V": {"mean": -0.491, "standard_error": 0.072, "cells": 126, "mean_from_the_stack_with_no_layer": -0.238}, "r2SCAN": {"vacuum_step_hafnia_less_silica_eV": -0.255, "slab_gap_eV": 4.233, "highest_filled_state_shares": {"O": 0.96, "Si": 0.0, "Hf": 0.04, "Ga": 0.0, "Ac": 0.0}, "lowest_empty_state_shares": {"O": 0.68, "Si": 0.12, "Hf": 0.04, "Ga": 0.07, "Ac": 0.09}, "threshold_shift_V": -1.371, "largest_force_left_eV_per_angstrom": 0.096, "dopants": {"Ac": {"effective_coordination_number": 5.11, "oxygen_bond_angstrom": 2.512, "share_of_its_oxygens_on_Si": 0.58, "share_of_its_oxygens_on_Hf": 0.42}, "Ga": {"effective_coordination_number": 3.93, "oxygen_bond_angstrom": 1.85, "share_of_its_oxygens_on_Si": 0.88, "share_of_its_oxygens_on_Hf": 0.0}}, "Si_O_Si_bridges": 39, "oxygens_on_one_Si": 19, "O_O_bonds": 0}, "structure_from_the_learned_potentials": {"cell_angstrom": [10.5, 10.5, 30.0], "elements": "O Si O O O O O O O O O O O Si Si Si O O Si Si O O O O Si Si O Si Si O Si O Si O O O O Si O Si Si O O O Si O O O O O Si O O O O O O O Si O Si O Si O O Si Si Si Si O O O O Hf O O O Hf O O O Hf O O Hf O O Hf Hf O O Hf O O O O Hf O O O O Hf Hf O Hf O Hf Hf O Hf O O O Hf O O Hf O O Hf O O O Hf Hf O Hf O O O O Hf Hf O O Hf O O O O O Hf O O Ga O Ac Ac Ac O O O Ac Ac Ac O O O O O O O O Ga", "tags": "10011000111011110011001000001110011011000111110101101001111000011100110012112122211122112221111112212122222121121222112122112111221221122111222111111111111111111111", "positions_angstrom": [[6.795, 0.111, 11.999], [8.002, 7.991, 6.233], [7.133, 3.147, 7.604], [7.945, 6.516, 9.691], [1.014, 6.931, 10.707], [8.863, 3.274, 5.696], [6.727, 7.056, 5.846], [1.797, 2.548, 8.683], [3.885, 9.742, 15.551], [5.189, 5.872, 12.892], [5.832, 8.539, 13.265], [3.029, 1.208, 6.769], [0.503, 9.41, 12.05], [6.717, 9.921, 13.482], [1.066, 6.656, 15.536], [5.836, 7.019, 13.822], [7.755, 9.486, 5.571], [6.931, 1.698, 5.347], [4.664, 5.023, 11.61], [9.156, 0.77, 17.082], [6.109, 5.636, 7.979], [7.339, 0.576, 7.707], [10.279, 3.574, 10.448], [2.779, 5.827, 8.585], [5.842, 5.8, 6.392], [6.678, 1.872, 8.474], [9.803, 2.257, 8.152], [6.895, 0.259, 6.149], [4.405, 8.926, 9.712], [3.55, 4.616, 17.607], [3.752, 8.179, 15.799], [10.271, 7.116, 8.364], [10.006, 3.238, 6.833], [10.28, 1.192, 13.523], [4.448, 3.469, 11.795], [5.298, 10.439, 6.151], [5.916, 5.272, 10.544], [7.751, 1.274, 11.449], [10.113, 4.796, 7.279], [2.876, 5.554, 6.985], [8.895, 7.682, 9.022], [7.815, 2.489, 12.562], [7.091, 1.9, 10.046], [4.511, 10.026, 10.832], [10.479, 8.07, 11.317], [1.709, 5.316, 14.875], [8.03, 8.326, 7.818], [3.301, 5.732, 11.081], [1.516, 6.285, 6.4], [0.104, 0.239, 16.596], [0.303, 0.603, 11.981], [4.183, 9.732, 8.317], [9.242, 0.74, 11.274], [0.881, 2.665, 6.184], [4.234, 6.1, 6.261], [9.443, 8.626, 10.182], [8.271, 9.928, 17.4], [3.029, 8.106, 9.867], [2.48, 6.616, 10.014], [3.01, 3.944, 6.791], [10.464, 6.344, 6.94], [6.355, 4.455, 5.577], [4.367, 0.51, 7.354], [2.139, 7.914, 15.383], [0.877, 1.176, 10.424], [6.323, 6.35, 9.409], [2.219, 2.569, 7.103], [7.271, 3.165, 5.991], [0.305, 2.41, 9.481], [5.592, 7.785, 9.567], [9.401, 7.14, 5.934], [5.075, 1.674, 8.257], [8.999, 4.57, 19.049], [9.167, 10.069, 24.225], [7.425, 6.713, 20.984], [3.961, 10.101, 20.718], [5.666, 8.606, 22.832], [9.284, 6.11, 20.402], [2.167, 0.829, 22.645], [2.168, 3.354, 22.833], [7.417, 0.863, 24.601], [2.084, 4.053, 16.392], [4.026, 7.664, 17.287], [8.418, 1.791, 15.991], [7.416, 7.487, 23.121], [3.915, 6.114, 24.593], [0.383, 7.244, 21.027], [4.017, 3.37, 19.332], [2.167, 10.071, 24.226], [3.918, 8.921, 24.653], [9.165, 0.823, 22.642], [5.737, 0.706, 20.344], [7.59, 9.842, 20.218], [2.152, 2.465, 19.067], [5.726, 4.754, 19.038], [0.36, 3.456, 17.125], [9.088, 0.652, 20.57], [3.917, 0.863, 24.596], [2.167, 8.604, 22.834], [4.814, 7.062, 15.118], [5.668, 6.08, 22.64], [2.137, 6.166, 20.598], [3.917, 2.238, 23.126], [9.167, 3.349, 22.837], [5.667, 4.823, 24.222], [7.414, 3.673, 24.651], [3.915, 7.49, 23.123], [0.095, 3.237, 19.15], [7.416, 8.921, 24.648], [5.415, 5.896, 17.348], [3.996, 2.075, 20.944], [0.418, 3.67, 24.651], [0.367, 10.151, 20.225], [5.668, 10.072, 24.225], [9.168, 8.6, 22.833], [0.414, 6.111, 24.601], [7.267, 8.575, 18.531], [8.209, 9.438, 13.943], [9.17, 6.073, 22.64], [2.183, 0.734, 20.342], [2.161, 6.078, 22.643], [3.917, 3.673, 24.651], [5.361, 1.972, 18.732], [3.937, 8.693, 19.247], [0.416, 7.484, 23.127], [0.783, 6.228, 17.065], [5.537, 6.021, 20.599], [3.981, 7.366, 21.016], [0.417, 8.92, 24.653], [7.416, 6.114, 24.593], [7.389, 6.565, 14.097], [2.166, 4.822, 24.224], [7.416, 2.236, 23.127], [0.731, 4.846, 20.154], [3.739, 4.841, 20.655], [0.417, 2.235, 23.125], [5.667, 3.355, 22.831], [2.304, 7.435, 19.127], [5.597, 9.85, 18.656], [0.24, 2.102, 20.896], [5.669, 0.829, 22.644], [9.167, 4.821, 24.225], [0.415, 0.861, 24.597], [6.264, 4.362, 16.336], [8.902, 2.216, 14.178], [5.62, 7.335, 19.098], [5.578, 1.888, 16.265], [3.422, 1.551, 10.878], [8.831, 4.699, 11.962], [3.037, 2.443, 15.714], [10.088, 7.169, 15.067], [9.592, 7.137, 12.33], [8.699, 5.089, 16.516], [1.884, 0.472, 14.95], [0.529, 8.689, 18.244], [9.012, 7.54, 19.014], [1.944, 0.893, 12.571], [9.302, 1.529, 18.578], [2.52, 10.098, 18.65], [7.407, 1.852, 20.972], [9.177, 4.035, 14.244], [6.174, 0.524, 14.505], [7.115, 6.966, 17.102], [8.819, 7.769, 13.906]]}, "structure_after_r2SCAN": {"cell_angstrom": [10.5, 10.5, 30.0], "elements": "O Si O O O O O O O O O O O Si Si Si O O Si Si O O O O Si Si O Si Si O Si O Si O O O O Si O Si Si O O O Si O O O O O Si O O O O O O O Si O Si O Si O O Si Si Si Si O O O O Hf O O O Hf O O O Hf O O Hf O O Hf Hf O O Hf O O O O Hf O O O O Hf Hf O Hf O Hf Hf O Hf O O O Hf O O Hf O O Hf O O O Hf Hf O Hf O O O O Hf Hf O O Hf O O O O O Hf O O Ga O Ac Ac Ac O O O Ac Ac Ac O O O O O O O O Ga", "tags": "10011000111011110011001000001110011011000111110101101001111000011100110012112122211122112221111112212122222121121222112122112111221221122111222111111111111111111111", "positions_angstrom": [[6.914, -0.114, 11.781], [8.002, 7.991, 6.233], [7.133, 3.147, 7.604], [7.947, 6.504, 9.667], [1.017, 6.908, 10.699], [8.863, 3.274, 5.696], [6.727, 7.056, 5.846], [1.797, 2.548, 8.683], [3.866, 9.614, 15.483], [5.225, 5.7, 12.877], [5.824, 8.373, 13.05], [3.029, 1.208, 6.769], [0.483, 9.353, 12.052], [6.648, 9.789, 13.281], [1.043, 6.503, 15.31], [5.841, 6.907, 13.732], [7.755, 9.486, 5.571], [6.931, 1.698, 5.347], [4.662, 4.963, 11.568], [8.969, 0.498, 16.918], [6.109, 5.636, 7.979], [7.339, 0.576, 7.707], [10.31, 3.511, 10.461], [2.779, 5.827, 8.585], [5.842, 5.8, 6.392], [6.678, 1.872, 8.474], [9.803, 2.257, 8.152], [6.895, 0.259, 6.149], [4.408, 8.907, 9.713], [3.412, 4.336, 17.385], [3.7, 8.05, 15.659], [10.271, 7.116, 8.364], [10.006, 3.238, 6.833], [10.2, 1.061, 13.451], [4.45, 3.418, 11.736], [5.298, 10.439, 6.151], [5.909, 5.245, 10.504], [7.763, 1.176, 11.376], [10.113, 4.796, 7.279], [2.876, 5.554, 6.985], [8.895, 7.682, 9.022], [7.756, 2.336, 12.527], [7.094, 1.902, 10.025], [4.52, 9.977, 10.851], [10.467, 8.016, 11.324], [1.64, 5.2, 14.55], [8.03, 8.326, 7.818], [3.32, 5.735, 11.078], [1.516, 6.285, 6.4], [-0.076, -0.012, 16.441], [0.291, 0.55, 11.915], [4.183, 9.732, 8.317], [9.27, 0.731, 11.142], [0.881, 2.665, 6.184], [4.234, 6.1, 6.261], [9.437, 8.602, 10.191], [8.119, 9.637, 17.254], [3.026, 8.092, 9.828], [2.483, 6.608, 10.019], [3.01, 3.944, 6.791], [10.464, 6.344, 6.94], [6.355, 4.455, 5.577], [4.367, 0.51, 7.354], [2.097, 7.784, 15.185], [0.884, 1.07, 10.33], [6.325, 6.347, 9.408], [2.219, 2.569, 7.103], [7.271, 3.165, 5.991], [0.308, 2.353, 9.482], [5.599, 7.778, 9.543], [9.401, 7.14, 5.934], [5.075, 1.674, 8.257], [8.835, 4.255, 18.892], [8.998, 9.756, 24.034], [7.267, 6.438, 20.788], [3.772, 9.827, 20.562], [5.498, 8.292, 22.641], [9.126, 5.8, 20.209], [1.998, 0.515, 22.454], [1.999, 3.04, 22.643], [7.249, 0.549, 24.41], [1.91, 3.937, 16.143], [3.873, 7.434, 17.127], [8.234, 1.526, 15.846], [7.247, 7.174, 22.931], [3.746, 5.8, 24.402], [0.212, 6.938, 20.841], [3.846, 3.09, 19.118], [1.999, 9.757, 24.036], [3.749, 8.608, 24.462], [8.996, 0.509, 22.452], [5.546, 0.454, 20.145], [7.508, 9.512, 20.066], [1.991, 2.168, 18.902], [5.561, 4.471, 18.849], [0.251, 3.243, 16.951], [8.93, 0.373, 20.378], [3.748, 0.55, 24.406], [1.998, 8.29, 22.644], [4.782, 6.981, 14.975], [5.499, 5.766, 22.449], [1.968, 5.88, 20.403], [3.748, 1.925, 22.935], [8.998, 3.035, 22.646], [5.498, 4.509, 24.031], [7.245, 3.359, 24.461], [3.747, 7.176, 22.933], [-0.055, 2.944, 18.942], [7.247, 8.608, 24.458], [5.238, 5.658, 17.177], [3.868, 1.803, 20.752], [0.25, 3.356, 24.461], [0.206, 9.869, 20.042], [5.499, 9.758, 24.034], [9.0, 8.287, 22.643], [0.246, 5.798, 24.411], [7.113, 8.284, 18.389], [8.096, 9.362, 13.927], [9.002, 5.759, 22.45], [2.005, 0.449, 20.139], [1.992, 5.764, 22.452], [3.749, 3.359, 24.461], [5.176, 1.694, 18.518], [3.769, 8.419, 19.099], [0.248, 7.17, 22.936], [0.849, 5.932, 16.811], [5.37, 5.725, 20.406], [3.812, 7.071, 20.843], [0.249, 8.606, 24.462], [7.248, 5.8, 24.402], [7.394, 6.463, 14.01], [1.998, 4.508, 24.034], [7.247, 1.922, 22.936], [0.582, 4.566, 19.925], [3.563, 4.557, 20.449], [0.249, 1.922, 22.935], [5.498, 3.042, 22.64], [2.143, 7.163, 18.952], [5.461, 9.552, 18.565], [0.077, 1.825, 20.719], [5.501, 0.516, 22.454], [8.998, 4.507, 24.035], [0.246, 0.547, 24.406], [6.139, 4.208, 16.13], [8.828, 2.055, 14.121], [5.444, 7.05, 18.939], [5.384, 1.769, 15.985], [3.402, 1.518, 10.856], [8.783, 4.626, 11.968], [2.861, 2.315, 15.486], [10.041, 7.117, 15.048], [9.575, 7.08, 12.318], [8.578, 4.958, 16.415], [1.761, 0.248, 14.843], [0.354, 8.416, 18.024], [8.874, 7.15, 18.747], [1.877, 0.868, 12.504], [9.128, 1.263, 18.407], [2.361, 9.824, 18.468], [7.23, 1.557, 20.787], [9.126, 3.868, 14.212], [5.963, 0.436, 14.145], [6.917, 6.77, 16.93], [8.774, 7.721, 13.881]]}, "run_times": ["melt and quench of 2 cells with the learned potential PET-MAD, 64 runs (164 atoms): 3,773 to 7,438 s each on 4 vCPUs (AMD EPYC).", "r²SCAN relaxation, 128 runs (164 atoms): 340 to 8,489 s each on 16 vCPUs (AMD EPYC, Intel Xeon).", "HSE06 single point, 4 runs (164 atoms): 819 to 1,460 s each on 16 vCPUs (AMD EPYC)."]}